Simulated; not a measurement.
{"formula": "BaBiO(BO3)", "space_group": "Pnma", "property": "pair of antisites", "of": {"defect": "Ba and Bi on each other's sites", "charge": 0}, "method": {"name": "r²SCAN supercell, relaxed in a fixed cell", "program": "dft", "known_error": "It wasn't checked against measurement; in our tests larger cells changed it by up to 0.52 eV, and may change it by more where the two atoms aren't neighbours or leave their sites."}, "notes": ["Two nearby atoms of unlike elements, from among B, Ba and Bi, were exchanged in a supercell of 84 atoms that repeats every 10.1 Å, and all atoms were relaxed in the fixed cell.", "Only the neutral defect was calculated, though in a crystal with a gap a charged one may cost less.", "The values leave out spin–orbit coupling.", "The remaining notes are on the crystal's structure and ground state.", "With spin–orbit coupling a gap in r²SCAN is usually too narrow, so it needn't be nearer the real one than the gap without."], "values": {"energy_to_exchange_two_nearby_atoms_eV": 1.04}, "structure": {"cell": {"a": 8.648, "b": 5.15, "c": 9.715}, "sites": [["Ba", "4c", 0.0069, 0.25, 0.184], ["Bi", "4c", 0.1936, 0.25, 0.562], ["B", "4c", 0.2987, 0.25, 0.9429], ["O", "4c", 0.311, 0.25, 0.0853], ["O", "4c", 0.4241, 0.25, 0.5839], ["O", "8d", 0.2066, 0.5141, 0.3771]], "relaxed_in": "r²SCAN", "starting_structure": "a calculated one from the Materials Project"}, "ground_state": {"method": "r²SCAN", "program": "dft", "energy_above_hull_meV_per_atom": 0, "magnetic_order": "none"}, "notes_on_the_results": {"notes": ["The cheapest pair is Ba–Bi (3.61 Å), whose exchange takes 1.04 eV.", "The mean distance to the atoms that were nearest to each site goes from 2.86 to 2.87 Å with Bi on Ba's site (9 O, which end at 2.04 to 3.80 Å) and from 2.00 to 2.54 Å with Ba on Bi's site (1 O). Those atoms are each site's nearest before the swap, and needn't be so afterwards. The distances that shorten by 0.4 Å or more, to under 3.6 Å, are 1 Bi–O from 2.70 to 2.04 Å, 2 Ba–O from 3.41 to 2.89 Å, 2 Bi–O from 2.99 to 2.34 Å, 1 B–Ba from 3.81 to 3.25 Å, 2 Ba–O from 3.72 to 3.21 Å, 1 Ba–O from 4.16 to 3.22 Å and 3 more, which may include new bonds. In all, 1 Bi and 1 Ba move by 0.8 Å.", "The crystal's gap in r²SCAN is 4.16 eV, and the swap leaves no level deep in it, and no free electrons or holes.", "A learned potential (PET-OMat) gave DFT its first guesses, and found no other low minimum by pushing the atoms around this pair, leaving aside any in which it goes back. Also relaxed: Ba–Bi (3.84 Å), 0.15 eV higher. Further pairs were relaxed only with that potential, which puts Ba–Bi (3.97 Å), Ba–Bi (4.01 Å), B–Bi (2.82 Å) and 2 more higher, though it can misrank them.", "The remaining notes are on the crystal's structure and ground state.", "Without spin–orbit coupling, a wide gap in r²SCAN of an oxide of Bi is typically within about 10% of the measured edge of absorption."]}, "run_times": {"this_property": ["The learned potential PET-OMat, relaxations of a supercell with an antisite pair (84 atoms, 7 defect positions): 2.6 min on 16 vCPUs (AMD EPYC).", "r²SCAN relaxation in a fixed cell, 3 runs (84 atoms, 6 k-points): from 34 s (7 steps) to 43 s (8 steps) on 16 vCPUs (AMD EPYC), summing to 1.9 min.", "r²SCAN single point, 7 runs: from 14 s (28 atoms, 36 k-points) to 42 s (84 atoms, 6 k-points, spin-polarised) on 16 vCPUs (AMD EPYC), summing to 4.1 min.", "r²SCAN single point (28 atoms, 18 k-points): 30 s on 4 vCPUs (AMD EPYC).", "Together these used 2.3 vCPU-hours.", "Its runs, timed or not, include those on the perfect crystal."]}}